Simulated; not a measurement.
{"formula": "AgCdScCl6", "space_group": "P-31c", "property": "Bader charges", "method": {"name": "r²SCAN+rVV10, with Bader's analysis of the density", "program": "our DFT code", "known_error": "In our tests on over 100 crystals, our DFT code's and VASP's mean charges of an element differed by 0.01 e in the median, and by about 0.3 e at most, in perchlorates, where our DFT code's match a calculation with all the electrons."}, "notes": ["A Bader charge is not an oxidation state: in a salt it's usually smaller, and in an alloy it also counts how the atoms share the space.", "Our own script averages the atoms' charges, and gives any maximum of the density on a bond between two like atoms of a non-metal or metalloid to those atoms.", "The remaining notes are on the crystal's structure and ground state.", "r²SCAN+rVV10 puts Cu's and Ag's filled d levels too high, so such a compound's gap is typically 1 to 2 eV too narrow, and can close."], "structure": {"cell": {"a": 6.504, "c": 11.801}, "sites": [["Ag", "2b", 0, 0, 0], ["Cd", "2c", "1/3", "2/3", 0.25], ["Sc", "2d", "2/3", "1/3", 0.25], ["Cl", "12i", 0.0153, 0.3584, 0.628]], "relaxed_in": "r²SCAN+rVV10", "starting_structure": "a calculated one from the Alexandria database"}, "values": {"mean_charges_e": {"Ag": 0.68, "Cd": 1.23, "Sc": 2.02, "Cl": -0.65}, "mean_basin_volumes_Å3": {"Ag": 19.5, "Cd": 15.7, "Sc": 9.6, "Cl": 28.5}}, "ground_state": {"method": "r²SCAN+rVV10", "program": "our DFT code", "energy_above_hull_meV_per_atom": 12, "magnetic_order": "none"}, "run_times": {"this_property": ["Our DFT code, r²SCAN+rVV10 single point with Bader charges (18 atoms, 144 k-points): 19 s on 16 vCPUs (Intel Xeon)."]}}